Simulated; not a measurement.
{"formula": "Sr6YGa(BO3)6", "space_group": "R-3", "property": "surface energy and band edges", "of": {"face": "(1 1 -2 0)", "termination": "SrO, with Sr at 0.79 Å beneath it as cut"}, "method": {"name": "r²SCAN on a slab, with HSE06 for the band edges that are marked so", "program": "dft", "known_error": "In our tests on ten faces, ionisation energies were on average 0.4 eV off in HSE06 and 0.8 in r²SCAN, and up to 1.1 and 1.7 too low (MgO), and seven faces' affinities 0.3 and 0.4 eV off on average, and up to 0.9 and 1.2; the surface energy is untested."}, "notes": ["The band edges are the crystal's own, and leave out the face's states in the gap.", "The cut isn't flat, but goes round some atoms.", "The cut breaks 28.0 Sr–O (2.53 to 2.85 Å) bonds per nm², for the two new faces together.", "The slab is bare and stoichiometric. A learned potential (PET-OMat) chose its cut and starting positions, from which r²SCAN relaxed it, with its middle held. A reconstruction may have been missed.", "The remaining notes are on the crystal's structure and ground state.", "The gap in r²SCAN is typically 20 to 30% too narrow, by our tests."], "caution": "Some of these results are doubtful; see the notes after them.", "structure": {"cell": {"a": 12.189, "c": 9.134}, "sites": [["Sr", "18f", 0.0422, 0.4715, 0.305], ["Y", "3a", 0, 0, 0], ["Ga", "3b", 0, 0, 0.5], ["B", "18f", 0.057, 0.1919, 0.2419], ["O", "18f", 0.0071, 0.2629, 0.1913], ["O", "18f", 0.0323, 0.8714, 0.1511], ["O", "18f", 0.0433, 0.1563, 0.388]], "relaxed_in": "r²SCAN", "starting_structure": "a calculated one from the Materials Cloud three-dimensional crystals database, as copied in the data set Massive Atomic Diversity", "slab": {"atoms": 96, "thickness_A": 18.3, "surface_cell": {"a": 7.67, "b": 9.13, "gamma": 66.6}}}, "values": {"surface_energy_J_per_m2": 1.03, "ionisation_energy_eV": 4.34, "electron_affinity_eV": -1.08, "ionisation_energy_hse06_eV": 5.14, "electron_affinity_hse06_eV": -1.39, "filled_surface_states_above_valence_top_eV": 0.42, "tensile_surface_stress_averaged_over_directions_N_per_m": 0.5, "outer_atoms_move_out_from_slab_middle_A": {"Sr": -0.21, "O": 0.0}}, "ground_state": {"method": "r²SCAN", "program": "dft", "energy_above_hull_meV_per_atom": 0, "magnetic_order": "none"}, "notes_on_the_results": {"notes": ["Relaxing moves Sr atoms by up to 1.2 Å, so the values are of a face that has rearranged, and may no longer end as it was cut.", "The slab's lowest empty level lies 1.6 eV below the crystal's conduction band. It isn't counted as a state of the face, since it is bound by under 0.7 eV, if at all, and so probably spreads into the vacuum."]}, "run_times": {"this_property": ["The learned potential PET-OMat, first guess at the structure, which DFT may not use (32 atoms): 16 s on 4 vCPUs (AMD EPYC).", "The learned potential PET-OMat, screening and relaxations of candidate slabs, 5 runs: from 9 s (at most 128 atoms) to 23 min (at most 128 atoms, 12 faces) on 16 vCPUs, summing to 55 min.", "r²SCAN relaxation in a fixed cell, 8 runs (cell with vacuum): from 39 s (96 atoms, 6 k-points, 6 steps) to 3.4 min (256 atoms, 3 k-points, 9 steps) on 16 vCPUs (AMD EPYC), summing to 15 min.", "r²SCAN single point, 12 runs (cell with vacuum): from 17 s (64 atoms, 4 k-points) to 2.2 min (192 atoms, 6 k-points) on 16 vCPUs (AMD EPYC), summing to 12 min.", "r²SCAN single point, 3 runs (32 atoms): from 22 s (30 k-points) to 27 s (48 k-points) on 4 vCPUs (AMD EPYC), summing to 74 s.", "r²SCAN single point with band energies, 4 runs (cell with vacuum): from 62 s (96 atoms, 9 k-points, bands at 17 k-points) to 5.0 min (256 atoms, 3 k-points, bands at 11 k-points) on 16 vCPUs (AMD EPYC), summing to 15 min.", "r²SCAN single point with band energies (32 atoms, 3×3×3 k-mesh, bands at 1 k-point): 11 s on 4 vCPUs (AMD EPYC).", "HSE06 single point with band energies (32 atoms, 3×3×3 k-mesh, bands at 1 k-point): 32 s on 16 vCPUs (AMD EPYC).", "HSE06 single point, 4 runs (cell with vacuum): from 80 s (64 atoms, 4 k-points) to 4.4 min (160 atoms, 2 k-points) on 16 vCPUs (AMD EPYC), summing to 10 min.", "Together these used 29 vCPU-hours.", "These runs were for 4 cuts of its faces together."]}}